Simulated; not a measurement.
{"formula": "C12H18F4O6", "space_group": "P2_12_12", "property": "relaxed structure and formation energy", "method": {"name": "r²SCAN+rVV10", "program": "dft", "known_error": "On molecular and organic crystals with hydrogen in our tests, none with a Hubbard U, it put 14 formation energies 0.1 eV per atom below their measured enthalpies, and made volumes 5% too small, on average. Its competing phases and elements may have used any of our builds. Put on one zero, their energies agreed within 0.13 meV per atom in nine of ten, but about one magnetic run in fifty ended in another state."}, "notes": ["The hull is built from a list of measured and predicted phases of these elements, in the same method. Most of those were relaxed by a learned potential and then loosely by DFT, which in a few left the potential's cell as it was.", "The formation energy leaves out zero-point energy, which matters with so much hydrogen.", "The cohesive energy is relative to free atoms, and not to free molecules.", "An organic compound can lie far above the hull and still keep, since its bonds change only over high barriers.", "The groups are judged by their atoms' distances, and leave out bonds to metals.", "A label such as C1 counts that element's sites, in the structure's order.", "The formation energy is relative to graphite, H₂ molecules, O₂ molecules and F₂ molecules.", "Our list of phases has no other structure of this formula, so none was compared.", "In a crystal of molecules, the gap in r²SCAN+rVV10 was typically 35 to 45% narrower than by G₀W₀ in our tests."], "structure": {"cell": {"a": 5.083, "b": 18.275, "c": 7.603}, "sites": [["C", "4c", 0.0873, 0.1748, 0.3496], ["C", "4c", 0.0732, 0.3954, 0.0923], ["C", "4c", 0.0992, 0.0933, 0.3924], ["C", "4c", 0.1262, 0.4775, 0.0895], ["C", "4c", 0.0963, 0.8139, 0.1939], ["C", "4c", 0.1819, 0.8491, 0.8991], ["H", "4c", 0.0442, 0.6185, 0.2081], ["H", "4c", 0.0445, 0.621, 0.9785], ["H", "4c", 0.1429, 0.2344, 0.5582], ["H", "4c", 0.0481, 0.8667, 0.7956], ["H", "4c", 0.1812, 0.0598, 0.2869], ["H", "4c", 0.2859, 0.1918, 0.31], ["H", "4c", 0.2453, 0.4916, 0.974], ["H", "4c", 0.2443, 0.4922, 0.2048], ["H", "4c", 0.2733, 0.2914, 0.1184], ["O", "4c", 0.0063, 0.7854, 0.4927], ["O", "4c", 0.0263, 0.8558, 0.0601], ["O", "4c", 0.2194, 0.2718, 0.8038], ["F", "4c", 0.1496, 0.9314, 0.4294], ["F", "4c", 0.2456, 0.0833, 0.54]], "relaxed_in": "r²SCAN+rVV10", "before_relaxation": {"source": "a measured one from the Crystallography Open Database", "space_group": "P2_12_12", "cell": {"a": 5.147, "b": 18.822, "c": 7.774}, "sites": [["C", "4c", 0.0437, 0.1752, 0.3518], ["C", "4c", 0.0538, 0.3973, 0.0892], ["C", "4c", 0.0635, 0.0968, 0.3966], ["C", "4c", 0.1202, 0.4764, 0.0845], ["C", "4c", 0.1399, 0.8152, 0.2015], ["C", "4c", 0.2132, 0.8487, 0.908], ["H", "4c", 0.0507, 0.612, 0.1905], ["H", "4c", 0.051, 0.6141, 0.9892], ["H", "4c", 0.0704, 0.2321, 0.5504], ["H", "4c", 0.1036, 0.8608, 0.8109], ["H", "4c", 0.149, 0.0662, 0.304], ["H", "4c", 0.216, 0.193, 0.3199], ["H", "4c", 0.2218, 0.4862, 0.9821], ["H", "4c", 0.2264, 0.488, 0.1837], ["H", "4c", 0.2289, 0.3, 0.1068], ["O", "4c", 0.0504, 0.7855, 0.4932], ["O", "4c", 0.0611, 0.8542, 0.0675], ["O", "4c", 0.1709, 0.2773, 0.7972], ["F", "4c", 0.1758, 0.93, 0.4308], ["F", "4c", 0.2054, 0.0888, 0.5425]]}}, "values": {"formation_energy_eV_per_atom": -0.627, "energy_above_hull_meV_per_atom": 231, "cohesive_energy_eV_per_atom": 4.51, "band_gap_eV": 5.67, "gap_is_direct": false, "least_direct_gap_eV": 5.69, "density_g_per_cm3": 1.57, "volume_Å3_per_atom": 8.83, "magnetic_order": "none", "covalent_groups_of_non_metals_per_formula_unit": {"C12H18F4O6": 1}, "dimensions_of_bonding": 0, "is_polar": false, "nearest_neighbours_Å": {"H–O": 0.98, "C–H": 1.09, "C–O": 1.21, "C–F": 1.36}, "neighbours": {"C1": "1 H at 1.10 Å, 1 O at 1.39 Å and 2 C at 1.52 and 1.53 Å", "C2 and C4": "2 H at 1.09 to 1.10 Å (106° apart) and 2 C at 1.51 to 1.52 Å (C–C–C 113 to 114°)", "C3": "1 H at 1.09 Å, 2 F at 1.36 and 1.37 Å and 1 C at 1.53 Å", "C5": "2 O at 1.21 and 1.32 Å (126° apart) and 1 C at 1.52 Å", "C6": "2 H at 1.09 Å (109° apart), 1 O at 1.46 Å and 1 C at 1.51 Å (O–C–C 111°)", "H1, H2, H4, H5, H6, H7, H8 and H9": "1 C at 1.09 to 1.10 Å", "H3": "1 O at 0.98 Å, facing 1 O at 2.03 Å (O–H···O 138°)", "O1": "1 H at 0.98 Å and 1 C at 1.39 Å", "O2": "2 C at 1.32 and 1.46 Å (117° apart)", "O3": "1 C at 1.21 Å", "F1 and F2": "1 C at 1.36 to 1.37 Å"}, "lowest_mixture_of_other_formulas": [{"formula": "(H3O)F", "space_group": "Pnma", "share_of_atoms": 0.5, "formation_energy_eV_per_atom": -1.363, "structure_is_from": "the Materials Project"}, {"formula": "C", "share_of_atoms": 0.287}, {"formula": "H2O", "space_group": "R-3", "share_of_atoms": 0.15, "formation_energy_eV_per_atom": -1.067, "structure_is_from": "the Materials Project"}, {"formula": "CH4", "space_group": "I-43m", "share_of_atoms": 0.062, "formation_energy_eV_per_atom": -0.258, "structure_is_from": "the Materials Project"}], "energy_above_that_mixture_meV_per_atom": 231}, "measured": ["Measured at 120 K: a = 5.147 Å, b = 18.822 Å and c = 7.774 Å (Takahashi et al., CrystEngComm, 2006; COD 7203263). The relaxed volume is 6.2% smaller. In the measured cell, the relaxed fractional coordinates put every atom but H within 0.28 Å of its measured place, and every H within 0.39 Å. A measured place of H is often rough, above all where it was found with X-rays, which hardly see H and put it too near the atom that it is bonded to."], "notes_on_the_results": {"notes": ["DFT reaches this structure both by itself and after a learned potential has taken the relaxation's first steps. No distortion of lower symmetry was looked for, except any that an order of spins or orbitals brings, so the crystal may be unstable against one.", "Its volume ends 6% smaller than in the measured structure from which it began. The calculation leaves out thermal and zero-point expansion.", "The strongest bonds, judged by their lengths, form separate C₁₂H₁₈O₆F₄ groups, and the shortest contact between those is H–O at 2.03 Å. Between atoms other than H it is O–O at 2.83 Å.", "No moments survive from a start with parallel spins.", "The band gap is indirect, from a point near k = (0.24, 0, 0) to a point near k = (0.43, 0.03, 0.01). At their nearest, the two edges' k-points lie 0.23 Å⁻¹ apart. The least direct gap lies at a point near k = (0.39, 0.02, 0.01). Here k is in the reciprocal axes of the conventional cell."]}, "run_times": {"relaxation_and_ground_state": ["The learned potential PET-MAD, first guess at the structure, which DFT may not use (80 atoms): 84 s on 4 vCPUs (AMD EPYC).", "r²SCAN+rVV10 single point, 2 runs (80 atoms, spin-polarised): 14 s (12 k-points) and 21 s (18 k-points) on 16 vCPUs (AMD EPYC).", "r²SCAN+rVV10 relaxation, 4 runs (80 atoms): from 23 s (64 k-points, 2 steps) to 56 s (12 k-points, 16 steps) on 16 vCPUs, summing to 2.9 min.", "r²SCAN+rVV10 single point with band energies, 3 runs (80 atoms, 18 k-points): from 22 s (bands at 35 k-points) to 27 s (bands at 29 k-points) on 16 vCPUs (AMD EPYC), summing to 73 s.", "Together these used 81 vCPU-minutes."]}}